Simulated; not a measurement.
{"formula": "BaSrGa4O8", "space_group": "Imm2", "property": "second-order optical susceptibility", "method": {"name": "r²SCAN perturbation theory to third order, for the electrons at low frequency with the ions held", "program": "The DFT code, with our own scripts for the figures over directions", "known_error": "In our tests on 17 crystals with gaps over 1.5 eV in r²SCAN, a main entry was typically 15% from the one measured with infrared light and at worst 3 times it, in NaNO₂, and small entries were far rougher."}, "notes": ["The response has local fields but no excitons, and keeps r²SCAN's own gap, which is about 3.9 eV on its k-mesh, though a mesh can miss the band edges.", "d is half of χ⁽²⁾, in Voigt's notation with x, y and z along a, b and c. Symmetry, and Kleinman's at low frequency, gives the entries that aren't listed, and all change sign in the inverted crystal.", "A powder's d is Kurtz and Perry's root mean square over orientations, which ignores phase matching. The largest d is a size, without its sign.", "Miller's ratio is the powder's d over the cube of the mean linear susceptibility.", "The remaining notes are on the crystal's structure and ground state.", "The gap in r²SCAN is typically 20 to 30% too narrow, by our tests."], "structure": {"cell": {"a": 8.446, "b": 9.281, "c": 5.239}, "sites": [["Ba", "2a", 0, 0, 0], ["Sr", "2b", 0, 0.5, 0.4354], ["Ga", "8e", 0.2068, 0.3324, 0.9613], ["O", "4c", 0.2026, 0, 0.5822], ["O", "4d", 0, 0.3223, 0.0701], ["O", "8e", 0.2131, 0.3319, 0.6098]], "relaxed_in": "r²SCAN", "starting_structure": "a calculated one, made by putting other elements into a structure from the Materials Project or the Crystallography Open Database and relaxing it with the learned potential PET-OMat"}, "values": {"powder_d_pm_per_V": 1.07, "largest_d_with_pump_and_harmonic_polarised_alike_pm_per_V": 1.98, "light_polarised_for_that_d": "along c", "d_pm_per_V": {"d33": -1.98, "d32": 1.24, "d31": 0.59}, "refractive_indices_for_light_polarised": {"along a": 1.782, "along b": 1.824, "along c": 1.808}, "miller_ratio_pm_per_V": 0.093}, "ground_state": {"method": "r²SCAN", "program": "dft", "energy_above_hull_meV_per_atom": 0, "magnetic_order": "none"}, "run_times": {"this_property": ["r²SCAN DFPT Raman tensors and χ⁽²⁾ with their ground state (14 atoms, 3×3×3 k-mesh, 5×5×5 k-mesh for the density and further k-points of its own for the field's response): 54 s on 16 vCPUs (AMD EPYC)."]}}